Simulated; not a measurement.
{"formula": "Sn2OBr2", "space_group": "C2/m", "property": "spin–orbit splittings at the band edges", "method": {"name": "r²SCAN with spin–orbit coupling", "program": "dft", "known_error": "In our tests on 11 semiconductors with no atom heavier than tellurium, r²SCAN's split-off energies were typically 5% under the measured ones (in Carrier and Wei, arXiv:cond-mat/0403409), while its gaps are usually too narrow, and its spin splittings have had only one test against measurement (Sakano et al., arXiv:1205.3005)."}, "notes": ["The bands, and so the gap, were made self-consistent with spin–orbit coupling, with no atom moved.", "The crystal has an inversion, which with time reversal keeps every level twofold, so no band's spins are split.", "Coordinates of k are in the reciprocal axes of the conventional cell.", "The remaining notes are on the crystal's structure and ground state.", "The gap in r²SCAN+rVV10 is typically 20 to 30% too narrow, by our tests."], "values": {"r²SCAN_gap_without_the_coupling_eV": 1.71, "r²SCAN_gap_with_the_coupling_eV": 1.68, "valence_top_at": "zone-boundary point k = (0.5, 0.5, −0.5)", "conduction_bottom_at": "near k = (0.01, 0.45, 0)", "valence_spin_splitting_meV": 0, "valence_spin_splitting_coefficient_α_eV_Å": 0, "conduction_spin_splitting_meV": 0, "conduction_spin_splitting_coefficient_α_eV_Å": 0}, "structure": {"cell": {"a": 12.155, "b": 6.031, "c": 9.012, "beta": 124.36}, "sites": [["Sn", "4i", 0.062, 0, 0.3743], ["Sn", "4i", 0.313, 0, 0.8743], ["O", "4i", 0.1228, 0, 0.6469], ["Br", "4i", 0.1956, 0, 0.0849], ["Br", "4i", 0.4024, 0, 0.6156]], "relaxed_in": "r²SCAN+rVV10", "starting_structure": "a calculated one from the Alexandria database"}, "ground_state": {"method": "r²SCAN+rVV10", "program": "dft", "energy_above_hull_meV_per_atom": 33, "magnetic_order": "none"}, "notes_on_the_results": {"notes": ["Without the coupling, neither edge is a threefold level that lies clear of the other bands, so no split-off energy is given."]}, "run_times": {"this_property": ["r²SCAN single point, 2 runs (10 atoms): 12 s (45 k-points) and 13 s (144 k-points) on 4 vCPUs (Intel Xeon).", "r²SCAN single point with band energies (10 atoms, 45 k-points, bands at 88 k-points): 8 s on 16 vCPUs (Intel Xeon).", "r²SCAN single point with band energies, 3 runs (10 atoms, 45 k-points): from 9 s (bands at 15 k-points) to 11 s (bands at 32 k-points) on 4 vCPUs (Intel Xeon), summing to 30 s.", "r²SCAN+SOC single point with band energies (10 atoms, 45 k-points, with a search for the band edges over many further k-points): 10 s on 16 vCPUs (AMD EPYC).", "Together these used 8.5 vCPU-minutes."]}}